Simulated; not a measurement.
{"formula": "Cs4RbNp3O12", "space_group": "I4/mmm", "property": "altermagnetism and spin splitting", "method": {"name": "r²SCAN+U (U = 1 eV on Np)", "program": "dft", "known_error": "Its classing of a given order agreed with a second analysis for all 137 antiferromagnets in our tests, and r²SCAN overstated the largest splitting by 40% in the one metal that we set against photoemission (Yang et al., arXiv:2405.12575)."}, "notes": ["These values belong to the calculated collinear order, which may well not be the real one, and another order would have others.", "The remaining notes are on the crystal's structure and ground state.", "The moments on neptunium are the spins alone, without the orbital moment, which opposes the spin and is usually as large or larger. The real moments on neptunium, and their order, may be quite different, or they may vanish.", "With spin–orbit coupling a gap in r²SCAN+U is usually too narrow, so it needn't be nearer the real one than the gap without.", "r²SCAN+U can choose the wrong magnetic order, or give one to a crystal that really has none.", "With a U, an order of the f orbitals can distort a crystal far more than it really does."], "structure": {"cell": {"a": 9.004, "c": 8.965}, "sites": [["Cs", "8f", 0.25, 0.25, 0.25], ["Rb", "2a", 0, 0, 0], ["Np", "2b", 0, 0, 0.5], ["Np", "4c", 0, 0.5, 0], ["O", "4d", 0, 0.5, 0.25], ["O", "4e", 0, 0, 0.2955], ["O", "8i", 0.2972, 0, 0], ["O", "8j", 0.2598, 0.5, 0]], "relaxed_in": "r²SCAN+U (U = 1 eV on Np)", "starting_structure": "a calculated one from the Alexandria database"}, "values": {"is_altermagnet": true, "largest_spin_moment_within_a_sphere_μB": 0.89, "wave_type": "d", "mean_splitting_in_the_top_1_eV_of_filled_states_eV": 0.018, "mean_splitting_in_the_bottom_1_eV_of_empty_states_eV": 0.029, "largest_splitting_in_those_filled_states_eV": 0.14, "is_clearly_below_other_sorts_of_order": false, "best_other_order_less_best_altermagnet_meV_per_magnetic_atom": 0.0}, "ground_state": {"method": "r²SCAN+U", "program": "dft", "energy_above_hull_meV_per_atom": 28, "magnetic_order": "antiferromagnetic"}, "notes_on_the_results": {"notes": ["In the calculated order, spins are opposed in all of the Np2–Np2 pairs at 4.48 Å and in all at 6.37 Å. An element's sites are numbered as they come in the structure. The real crystal's pattern can be another.", "It is an altermagnet, of d-wave type. No translation or inversion takes one spin's atoms to the other's, but a fourfold rotation does. So the two spins' bands are split, with a sign that changes across two surfaces through Γ. Of the orders that were searched, the best that isn't an altermagnet lies within 0.5 meV per magnetic atom of it, which is too close to rank. That compares the best order of each sort on the structure and k-points of the search's rougher runs, and so leaves out what each gains by relaxing. An order that alternates from cell to cell is no altermagnet. For each of the 3 distinct ways to double the cell, the one that is most like this order was also run, with no atom moved from this order's own relaxed structure. The lowest of those, which alternates across the (100) planes, lies within 0.5 meV per magnetic atom of it, which is too close to rank. The energy that is given for the best other order counts the lowest of the doubled cells too.", "The splittings leave out spin–orbit coupling, and are between each band and the same band of the other spin at its k-point. A mean splitting is over a mesh of 251 k-points that is skewed to keep off the planes where symmetry allows no splitting. The largest splitting found in the top 1 eV of the filled states is 0.14 eV, between −0.81 and −0.67 eV from the valence top, at a point near k = (0.75, 0, 0). Bands are paired in order of energy, which understates a splitting where they cross. Here k is in the reciprocal axes of the conventional cell.", "Its class and wave type belong to the distorted crystal, and can be others in space group Im-3m, with which the relaxation began.", "The remaining notes are on the crystal's structure and ground state.", "The crystal's relaxation began in space group Im-3m with 20 atoms in the primitive cell, and didn't keep that symmetry."]}, "run_times": {"this_property": ["r²SCAN+U single point with band energies (20 atoms, 5×5×5 k-mesh, bands at 125 k-points, spin-polarised): 2.1 min on 16 vCPUs (Intel Xeon).", "r²SCAN+U single point, 4 runs (spin-polarised): from 41 s (20 atoms, 4×4×4 k-mesh) to 4.0 min (40 atoms, 32 k-points) on 16 vCPUs (Intel Xeon), summing to 8.7 min.", "Together these used 2.9 vCPU-hours."]}}